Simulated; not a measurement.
{"formula": "Rb2CrSe3", "space_group": "Cmcm", "property": "Bader charges", "method": {"name": "r²SCAN+rVV10, with Bader's analysis of the density", "program": "our DFT code", "known_error": "In our tests on over 100 crystals, our DFT code's and VASP's mean charges of an element differed by 0.01 e in the median, and by about 0.3 e at most, in perchlorates, where our DFT code's match a calculation with all the electrons."}, "notes": ["Sites are numbered by element in the order of the structure's list, and are given only where an element's atoms differ by 0.05 e or more.", "A Bader charge is not an oxidation state: in a salt it's usually smaller, and in an alloy it also counts how the atoms share the space.", "Our own script averages the atoms' charges, and gives any maximum of the density on a bond between two like atoms of a non-metal or metalloid to those atoms.", "Electrons between the atoms, as in an electride, count as an atom's unless the density has a maximum there.", "The remaining notes are on the crystal's structure and ground state.", "Without a U, r²SCAN+rVV10 can turn an insulating sulfide or selenide with moments into a metal, as r²SCAN did GaV₄S₈ in our tests, though most such metals had no gap in HSE06 either.", "r²SCAN+rVV10 can give a metal moments that are too large, or that the real one lacks, and can choose the wrong order."], "caution": "The crystal's structure or ground state is in some doubt; see the notes after the results.", "structure": {"cell": {"a": 12.119, "b": 9.065, "c": 6.605}, "sites": [["Rb", "8g", 0.1514, 0.1659, 0.25], ["Cr", "4c", 0, 0.5791, 0.25], ["Se", "4c", 0, 0.8354, 0.25], ["Se", "8e", 0.3631, 0, 0]], "relaxed_in": "r²SCAN+rVV10", "starting_structure": "a calculated one from the Alexandria database"}, "values": {"mean_charges_e": {"Rb": 0.8, "Cr": 1.23, "Se": -0.95}, "charges_of_unlike_sites_e": {"Se1": -1.01, "Se2": -0.91}, "mean_basin_volumes_Å3": {"Rb": 28.5, "Cr": 11.3, "Se": 37.7}}, "ground_state": {"method": "r²SCAN+rVV10", "program": "our DFT code", "energy_above_hull_meV_per_atom": 76, "magnetic_order": "ferromagnetic"}, "notes_on_the_results": {"notes": ["The remaining notes are on the crystal's structure and ground state.", "Another structure of this formula, one from Alexandria in space group C2/c, lies 13 meV per atom below the crystal."]}, "run_times": {"this_property": ["Our DFT code, r²SCAN+rVV10 single point with Bader charges (12 atoms, 256 k-points, spin-polarised): 64 s on 16 vCPUs (Intel Xeon)."]}}